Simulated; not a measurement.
{"formula": "C16H20ClNO2", "space_group": "P-1", "property": "effective masses", "method": {"name": "r²SCAN+rVV10 without spin–orbit coupling or phonons, as the bare bands' conductivity masses, averaged over each edge's carriers at 300 K", "program": "The DFT code and BoltzTraP2 26.3.1"}, "notes": ["A carrier's mass is the harmonic mean over directions.", "The distance to the next band is the least at one k-point, among the states within 0.1 eV of the edge.", "A density-of-states mass gives the effective density of states at 300 K, and can lie under the conductivity mass where a band isn't parabolic.", "Values are capped at 50 mₑ. A heavier mass is only rough, and the interpolation's noise can make it far too light.", "Coordinates of k are in the reciprocal axes of the conventional cell.", "The remaining notes are on the crystal's structure and ground state.", "In a crystal of molecules, the gap in r²SCAN+rVV10 was typically 35 to 45% narrower than by G₀W₀ in our tests."], "structure": {"cell": {"a": 6.819, "b": 9.802, "c": 11.187, "alpha": 111.43, "beta": 99.32, "gamma": 93.09}, "sites": [["C", "2i", 0.017, 0.2297, 0.386], ["C", "2i", 0.0202, 0.5117, 0.7977], ["C", "2i", 0.0305, 0.8601, 0.8659], ["C", "2i", 0.0459, 0.7347, 0.736], ["C", "2i", 0.0702, 0.406, 0.2702], ["C", "2i", 0.0792, 0.62, 0.2067], ["C", "2i", 0.1244, 0.8932, 0.6079], ["C", "2i", 0.1822, 0.8325, 0.9692], ["C", "2i", 0.2256, 0.5636, 0.8826], ["C", "2i", 0.2737, 0.6596, 0.2735], ["C", "2i", 0.2708, 0.4491, 0.3371], ["C", "2i", 0.2701, 0.7188, 0.7597], ["C", "2i", 0.3422, 0.8631, 0.6278], ["C", "2i", 0.3692, 0.5729, 0.333], ["C", "2i", 0.4037, 0.8469, 0.7587], ["C", "2i", 0.4088, 0.2375, 0.6444], ["H", "2i", 0.002, 0.6852, 0.1581], ["H", "2i", 0.0234, 0.3304, 0.4731], ["H", "2i", 0.07, 0.9687, 0.8642], ["H", "2i", 0.0809, 0.9014, 0.5123], ["H", "2i", 0.1193, 0.1471, 0.1129], ["H", "2i", 0.11, 0.9999, 0.6826], ["H", "2i", 0.1108, 0.7927, 0.0325], ["H", "2i", 0.1692, 0.199, 0.3892], ["H", "2i", 0.2258, 0.5671, 0.9814], ["H", "2i", 0.2902, 0.9289, 0.029], ["H", "2i", 0.3034, 0.6136, 0.6921], ["H", "2i", 0.3373, 0.4921, 0.8449], ["H", "2i", 0.3449, 0.3884, 0.3912], ["H", "2i", 0.3084, 0.2576, 0.7145], ["H", "2i", 0.3592, 0.7609, 0.5488], ["H", "2i", 0.351, 0.1404, 0.5553], ["H", "2i", 0.389, 0.9501, 0.8376], ["H", "2i", 0.4424, 0.9516, 0.624], ["H", "2i", 0.4505, 0.7368, 0.9422], ["H", "2i", 0.4401, 0.1739, 0.2252], ["O", "2i", 0.3993, 0.7834, 0.2955], ["O", "2i", 0.4373, 0.3641, 0.6097], ["N", "2i", 0.2981, 0.7139, 0.8935], ["Cl", "2i", 0.2917, 0.2318, 0.9464]], "relaxed_in": "r²SCAN+rVV10", "starting_structure": "a measured one from the Crystallography Open Database"}, "values": {"electron_mass_mₑ": 7.4, "electron_masses_by_direction_mₑ": {"along a": 3.1, "at 12° from c": 14, "at 8° from the normal to the ac plane": "over 50"}, "electron_density_of_states_mass_mₑ": 6.0, "effective_density_of_conduction_states_at_300_K_per_cm3": 3.7e+20, "conduction_bottom_at": "zone-boundary point k = (0, 0.5, −0.5)", "distance_to_the_next_conduction_band_eV": 0.06, "hole_mass_mₑ": 12, "hole_masses_by_direction_mₑ": {"at 2° from a": 4.7, "at 19° from the normal to the ab plane": 38, "at 20° from b": "over 50"}, "hole_density_of_states_mass_mₑ": 9.5, "effective_density_of_valence_states_at_300_K_per_cm3": 7.4e+20, "valence_top_at": "zone-boundary point k = (0, 0.5, 0)", "distance_to_the_next_valence_band_eV": 0.0}, "ground_state": {"method": "r²SCAN+rVV10", "program": "dft", "energy_above_hull_meV_per_atom": 171, "magnetic_order": "none"}, "notes_on_the_results": {"notes": ["Electrons, whose edge lies at the zone-boundary point k = (0, 0.5, −0.5): 3.15 mₑ along a, 13.5 at 12° from c and 83 at 8° from the normal to the ac plane, with a harmonic mean of 7.43. Their density-of-states mass, with all bands and valleys, is 6.01 mₑ. At the edge's own wavevector, the next band lies 0.17 eV higher. Among the states within 0.1 eV of the edge, that vertical distance falls to about 0.06 eV.", "Holes, whose edge lies at the zone-boundary point k = (0, 0.5, 0): 4.69 mₑ at 2° from a, 38.0 at 19° from the normal to the ab plane and 190 at 20° from b, with a harmonic mean of 12.2. Their density-of-states mass, with all bands and valleys, is 9.55 mₑ. At the edge's own wavevector, the next band lies 0.06 eV lower. Among the states within 0.1 eV of the edge, that vertical distance falls to zero.", "The remaining notes are on the crystal's structure and ground state.", "Its volume ends 5% smaller than in the measured structure from which it began. The calculation leaves out thermal and zero-point expansion."], "on_the_method": {"known_error": "We have no test on crystals of molecules or on bands as narrow as its electrons' and holes', whose masses depend strongly on the functional, and whose real carriers often hop as small polarons."}}, "run_times": {"this_property": ["r²SCAN+rVV10 single point with band energies, 4 runs (80 atoms, 16 k-points): from 28 s (bands at 50 k-points) to 2.2 min (bands at 320 k-points) on 16 vCPUs, summing to 5.4 min.", "BoltzTraP2, band interpolation and Boltzmann transport (80 atoms, 4 bands, 153 irreducible k-points): 2 s on 4 vCPUs (AMD EPYC).", "Together these used 87 vCPU-minutes."]}}